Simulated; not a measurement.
{"formula": "V2Ni9Al", "space_group": "P4/mmm", "property": "relaxed structure and formation energy", "method": {"name": "r²SCAN", "program": "dft", "known_error": "On magnetic metals in our tests, it missed measured formation enthalpies by 0.08 eV per atom and volumes by 2% on average. Its competing phases and elements may have used any of our builds. Put on one zero, their energies agreed within 0.13 meV per atom in nine of ten, but about one magnetic run in fifty ended in another state."}, "notes": ["A learned potential took the relaxation's first steps, and DFT finished it. No distortion of lower symmetry was looked for, except any that an order of spins or orbitals brings, so the crystal may be unstable against one.", "The hull is built from a list of measured and predicted phases of these elements, in the same method. Most of those were relaxed by a learned potential and then loosely by DFT, which in a few left the potential's cell as it was.", "In our tests the cohesive energies of 22 transition metals missed by 0.4 eV per atom on average, and a compound carries its elements' errors in proportion.", "The states at the Fermi level are averaged over about 0.1 eV.", "A label such as Ni1 counts that element's sites, in the structure's order.", "The formation energy is relative to bcc V, ferromagnetic fcc Ni and fcc Al.", "Our list of phases has no other structure of this formula, so none was compared.", "r²SCAN can give a metal moments that are too large, or that the real one lacks, and can choose the wrong order."], "caution": "Some of these results are doubtful; see the notes after them.", "values": {"formation_energy_eV_per_atom": -0.283, "energy_above_hull_meV_per_atom": 24, "cohesive_energy_eV_per_atom": 4.85, "band_gap_eV": 0.0, "states_at_fermi_level_per_eV_per_atom": 0.7, "unenhanced_sommerfeld_coefficient_mJ_per_K2_per_mol_of_atoms": 1.66, "density_g_per_cm3": 8.34, "volume_Å3_per_atom": 10.9, "magnetic_order": "antiferromagnetic", "kind_of_order_is_decided_in_this_method": false, "net_moment_μB_per_formula_unit": 0.0, "dimensions_of_bonding": 3, "is_polar": false, "nearest_neighbours_Å": {"V–Ni": 2.44, "Ni–Ni": 2.48, "Ni–Al": 2.49}, "neighbours": {"V": "12 Ni (4 at 2.44, 4 at 2.49 and 4 at 2.51 Å) [cuboctahedron]", "Ni1": "4 Al at 2.49 Å and 8 Ni at 2.51 Å [cuboctahedron]", "Ni2": "8 Ni (4 at 2.48 and 4 at 2.49 Å) and 4 V at 2.51 Å [cuboctahedron]", "Ni3": "8 Ni at 2.48 Å and 4 V at 2.49 Å [cuboctahedron]", "Ni4": "2 V at 2.44 Å, 8 Ni (2 at 2.48, 4 at 2.49 and 2 at 2.51 Å) and 2 Al at 2.51 Å [cuboctahedron]", "Al": "12 Ni (4 at 2.49 and 8 at 2.51 Å) [cuboctahedron]"}, "shortest_distances_of_other_pairs_Å": {"V–Al": 3.49, "V–V": 3.52, "Al–Al": 3.52}, "lowest_mixture_of_other_formulas": [{"formula": "VNi6Al", "space_group": "P4/mmm", "share_of_atoms": 0.667, "formation_energy_eV_per_atom": -0.349, "structure_is_by_analogy": true}, {"formula": "VNi3", "space_group": "I4/mmm", "share_of_atoms": 0.333, "formation_energy_eV_per_atom": -0.223, "structure_is_from": "the Materials Project"}], "energy_above_that_mixture_meV_per_atom": 24}, "structure": {"cell": {"a": 3.518, "c": 10.571}, "sites": [["V", "2g", 0, 0, 0.3301], ["Ni", "1c", 0.5, 0.5, 0], ["Ni", "2e", 0, 0.5, 0.5], ["Ni", "2h", 0.5, 0.5, 0.3348], ["Ni", "4i", 0, 0.5, 0.17], ["Al", "1a", 0, 0, 0]], "relaxed_in": "r²SCAN", "before_relaxation": {"source": "a calculated one from the Alexandria database", "space_group": "P4/mmm", "cell": {"a": 3.558, "c": 10.682}, "sites": [["V", "2g", 0, 0, 0.3301], ["Ni", "1c", 0.5, 0.5, 0], ["Ni", "2e", 0, 0.5, 0.5], ["Ni", "2h", 0.5, 0.5, 0.3351], ["Ni", "4i", 0, 0.5, 0.1704], ["Al", "1a", 0, 0, 0]]}}, "notes_on_the_results": {"notes": ["The relaxed crystal is itself among the listed phases, one from Alexandria.", "The magnetic order is undecided, since the lowest states are too close to rank with confidence."]}, "run_times": {"relaxation_and_ground_state": ["The learned potential PET-OMat, first guess at the structure, which DFT may not use (12 atoms): 7 s on 4 vCPUs (Intel Xeon).", "r²SCAN single point, 4 runs (12 atoms): from 11 s (256 k-points, light settings) to 27 s (256 k-points, spin-polarised, light settings) on 4 vCPUs (AMD EPYC), summing to 68 s.", "r²SCAN single point, 9 runs (spin-polarised): from 9 s (24 atoms, 128 k-points, light settings) to 44 s (24 atoms, 400 k-points) on 16 vCPUs (AMD EPYC), summing to 2.5 min.", "r²SCAN relaxation (12 atoms, 288 k-points, spin-polarised, 5 steps): 16 s on 16 vCPUs (AMD EPYC).", "r²SCAN single point, 4 runs (24 atoms, 128 k-points, spin-polarised, light settings): 70 s to 2.0 min each on 16 vCPUs (AMD EPYC), summing to 6.1 min.", "r²SCAN single point with band energies (24 atoms, 400 k-points, bands at 87 k-points, spin-polarised): 68 s on 16 vCPUs (AMD EPYC).", "Together these used 2.7 vCPU-hours."]}}